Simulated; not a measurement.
{"formula": "Li2PdO2", "space_group": "Immm", "property": "point defect", "of": {"defect": "interstitial O"}, "method": {"name": "r²SCAN supercell at one k-point, searched from several starting structures in PBEsol, corrected for its size, and set against HSE06's band edges", "program": "VASP 6.6.1, with our DFT code for the band edges and the permittivity, and pydefect 0.10.1 for the correction"}, "notes": ["Charges from 0 to −2 were calculated, in a supercell of 80 atoms whose images lie 9.6 Å apart. There, at one mean-value k-point, away from Γ, VASP relaxed eight defect structures with PBEsol, and then, with r²SCAN, the best at each charge that the defect held. A relaxation stops, often at its first step in the second functional, once it is predicted to gain under 4 meV more in the first or 8 meV in the second, and that gain is counted. One that runs out of steps may have up to 50 meV left. The size correction (after Kumagai and Oba) uses a static permittivity of 5.7 to 14.4 by axis.", "O₂ is taken as no richer than at 1000 K and 1 bar, and all else is at 0 K.", "Each charge's spin was chosen at a k-point that splits degenerate levels, and in PBEsol unless another came close there, so a higher one may be the true one. Only its likeliest places were calculated, so a lower one may have been missed. Only the nearest neighbours are listed, so longer bonds may be left out. In such a compound of Pd, HSE06's gap may be too wide as well as too narrow, and the levels' depths err with it. The edges' error also passes into the formation energies of charged states, and of those with a shallow or localised carrier.", "The remaining notes are on the crystal's structure and ground state.", "In our tests on compounds of Rh, Ir, Pd, Pt or Au with oxygen or a halogen, the gap in r²SCAN was typically 30 to 50% narrower than HSE06's, which may itself be too wide."], "values": {"host_band_gap_eV": 3.2, "stable_charges": [0, -1], "further_charges_may_be_stable": true, "transition_levels": [{"charges": "0/-1", "above_valence_band_eV": 2.19, "below_conduction_band_eV": 1.0}], "formation_energy_with_fermi_level_at_valence_band_top_eV": {"0": 1.0, "-1": 3.2}, "formation_energy_with_fermi_level_in_mid_gap_eV": 1.0, "growth_for_these_energies": {"favours_the_defect": "most", "chemical_potentials_from_elements_at_0_K_eV": {"O": -1.17}, "in_equilibrium_with": ["solid Li₂PdO₃ from the Materials Project"]}, "opposite_growth": {"chemical_potentials_from_elements_at_0_K_eV": {"O": -1.54}, "in_equilibrium_with": ["elemental Pd", "solid Li₂O from the Materials Project"], "adds_to_formation_energy_eV": 0.37}, "unpaired_electrons": {"0": 0, "-1": 1}, "capture_of_a_carrier": {"charge_before": -1, "captures": "hole", "zero_phonon_line_eV": 2.19, "relaxation_energy_eV": 0.51, "mean_phonon_energy_meV": 48, "huang_rhys_factor": 10.6, "classical_barrier_to_nonradiative_capture_eV": 1.39, "emission_peak_if_radiative_eV": 1.68, "emission_width_at_300_K_eV": 0.43}}, "structure": {"cell": {"a": 2.991, "b": 3.743, "c": 9.203}, "sites": [["Li", "4i", 0, 0, 0.2992], ["Pd", "2a", 0, 0, 0], ["O", "4j", 0.5, 0, 0.1509]], "relaxed_in": "r²SCAN", "starting_structure": "a measured one from the Crystallography Open Database"}, "ground_state": {"method": "r²SCAN", "program": "our DFT code", "energy_above_hull_meV_per_atom": 0, "magnetic_order": "none"}, "notes_on_the_results": {"notes": ["Aligned by the mean electrostatic potential, HSE06's valence-band top lies 0.96 eV below r²SCAN's, and its conduction-band bottom 0.66 eV above r²SCAN's, whose gap is 1.57 eV with the supercell's settings. Unless it is said below, a deep level stays put while those edges move, so its depth changes by that edge's shift.", "At a charge of −1, with one unpaired electron and 85% of the atoms' spin on one O and two Pd, it has 4 Li at 1.94 Å and 2 Pd at 2.18 Å. At a charge of 0, it has 4 Li at 2.04 Å and 2 Pd at 2.07 Å.", "From its element at 0 K, whatever else that would form, it costs 1.17 eV less.", "At a charge of −1 the defect can capture a hole from the valence-band top, which frees 2.19 eV. The atoms then move, by 1.9 amu^½ Å in mass-weighted distance, and give 0.51 eV to phonons, so the emission peaks at 1.68 eV. Of that relaxation, 0.20 eV is the correction for the cell's size, mostly for the ions' polarisation beyond it. The motion and its forces are only those within the cell. By the forces that set off that motion, the phonons' mean energy is 48 meV, and so the Huang–Rhys factor is 11. That makes the band 0.37 eV wide at half its height in the cold, and 0.43 eV at 300 K. The two states' parabolas cross 1.4 eV up, which is the classical barrier to capture without light. Any error in HSE06's gap passes into these energies. Stiff modes rule the phonons' mean energy, so the Huang–Rhys factor is a lower bound. The hole is taken from its band's edge, though by this method it first traps itself in this crystal, by perhaps 0.23 eV, which would lower the zero-phonon line by as much. In our tests in GaN, this method's emission peaks were 0.15 to 0.9 eV too low.", "No run was made at a positive charge, since the search stops where PBEsol shows no level of the defect's own for more holes, so such a state isn't ruled out."], "on_the_method": {"known_error": "This sort of defect wasn't checked systematically, but donors' levels deeper than 0.1 eV were 0.4 eV from measured ones on average, and anion vacancies' 0.6 eV; formation energies were 0.5 eV off for Schottky and Frenkel pairs, nearly all in halides, and a like calculation of neutral oxygen vacancies was 0.8 eV off."}}, "run_times": {"this_property": ["Our DFT code, r²SCAN single point (5 atoms, 200 k-points): 5 s on 4 vCPUs (AMD EPYC).", "Our DFT code, HSE06 single point with band energies (5 atoms, 243 k-points, bands at 6 k-points): 20 s on 16 vCPUs (AMD EPYC).", "Our DFT code, r²SCAN single point with band energies (5 atoms, 384 k-points, bands at 4 k-points): 7 s on 4 vCPUs (AMD EPYC).", "Our DFT code, r²SCAN DFPT Γ-point phonons, permittivity and Born charges with their ground state (5 atoms, 320 k-points, further k-points of its own for the field's response): 16 s on 16 vCPUs (AMD EPYC).", "pydefect, finite-size charge corrections, 5 runs: 2 to 3 s each on 4 vCPUs, summing to 12 s.", "Its runs, timed or not, include those on the perfect crystal, and any on an element, but not those behind its hull of competing phases."]}}